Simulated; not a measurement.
{"property": "capture of carriers at a defect's level", "host": "Hf₀.₅Zr₀.₅O₂ in hafnia's polar orthorhombic form, with Hf and Zr in alternate (001) planes", "formula": "HfZrO4", "space_group": "Pc", "defect": "N on a site of O next to Ti on a site of Hf", "symbol": "N_O–Ti_Hf", "level": "(+2/+1)", "lies_on": "site 2 of O's 4 kinds (2 Hf and 1 Zr at a mean 2.11 Å in the crystal)", "method": "Every value is calculated by DFT, and not measured, in our plane-wave PAW DFT code. Each is under its method's name: the screened hybrid HSE06; DD-r²SCAN, which is r²SCAN with a share of 1/ε∞ = 0.205 of unscreened exact exchange; the middle-range hybrid HISS; or plain r²SCAN, whose gap is too narrow. The cell has 144 sites, on r²SCAN's lattice, with one mean-value k-point and smooth cutoffs centred on 510 eV (HSE06 and HISS) and 540 eV (DD-r²SCAN and r²SCAN). Each charge's start came from a search of many sites, shapes and spins in r²SCAN and HSE06, on an earlier build. HSE06 relaxed those starts. To find two states that a downhill path joins, one charge's structure is then given the other charge and relaxed. Each method relaxed both states at those spins, and followed each along the line through the minima, with closed shells kept unpolarised. Lower electronic states were searched for at both minima's structures, and not at the other points. The points take a looser SCF tolerance than the default, which moved a test's energy by under 0.2 meV. Where the carrier leaves its orbital on the defect, the difference of the two curves is extended as a straight line. Levels have Kumagai and Oba's correction (Phys. Rev. B 89, 195205), and count from that method's own band edges. The ions beyond the cell are added, as a second vibration that a point charge displaces, to the relaxation energies, Huang–Rhys factors, light, barriers and cross-sections. Cross-sections follow Alkauskas, Yan and Van de Walle (Phys. Rev. B 90, 075202), on each method's anharmonic curves. All take HSE06's electron–phonon coupling with the bands within 26 meV of the edge, uncorrected for the cell's charge, and a point charge's Sommerfeld factor at HSE06's harmonic mean mass. That analysis is by our own code. There is no spin–orbit coupling, dispersion term, vibrational entropy or narrowing of the gap by vibrations.", "lab_check": {"result": "This kind missed most of the marks that were set before it was compared with measurements. Only its levels passed. The figures are HSE06's, mostly for Si, Ge and GaN, and no gate oxide or silicon nitride was checked.", "levels": "Passed in HSE06 and DD-r²SCAN, and missed in the other two. 55 of 57 were found, and missed by 0.13 eV on average (10% of the gap), and by up to 0.67. DD-r²SCAN's missed by 0.13, HISS's by 0.18 and r²SCAN's by 0.28. Differences within a host missed by 0.14 eV, which is 90% of their mean size, though those over 0.2 eV had the right sign in 93% of pairs. The only three in oxides (Ga₂O₃ and ZnO) were all about 0.4 eV too shallow (34 to 71% of their depth). HSE06's gaps of GaN and AlN are 8% too narrow, and the other hybrids' 5 to 16% too wide. Oxides' gaps may be further off.", "relaxation_energies": "Missed. 20 were too large by 0.17 eV on average (53% of the measured mean), as an offset and not a factor, and the other hybrids' were larger still. In GaN about 0.07 eV of that comes from how the measured ones are defined. Changes within a host were good to 28%, and those over 0.1 eV had the right sign in 96% of pairs. Ten phonon energies were 37% too low, largely as they leave out the ions beyond the cell.", "light": "Missed. All 16 energies were too low, by 0.45 eV on average (17%; DD-r²SCAN's missed by 12% and HISS's by 11%) and by up to 1.3 in ZnO, though changes over 0.2 eV within a host all had the right sign. Ten widths in GaN were within 11% on average, but their order was unreliable.", "cross_sections": "Missed badly. 30 of 44 got a value. The 16 that release under three times their relaxation energy were off by a median factor of 10, and by up to 10⁵. The other 14 were off by a median factor of about 6,000, and by up to 10¹⁰ or more, nearly all too low, as were all 7 at attractive centres.", "barriers": "Missed. The cross-sections' own had a value for only 11, which missed by 0.02 eV on average, or as much as their size. Of the 16 classical barriers on the curves, 8 were under 0.1 eV, and the rest were 0.12 to 2.3 eV. So a high barrier or a small cross-section here doesn't show that the real capture is slow."}, "known_error": "A random sample, of 69 levels of 25 defects, was repeated in HSE06 in a cell about twice as large, at one k-point. In gaps over 2 eV the levels moved by 0.3% of the gap on average, the relaxation energies by 1.5% of their mean and the barriers by 5% of theirs. In narrower gaps those were 1.3%, 7% and 27%, the last mostly in a few cases. Cross-sections typically moved under twofold, but at worst by over 10⁵ (in Ge). By the later, fuller set of those repeats, about one in nine distances between the minima, and one in seven Huang–Rhys factors, moved by 10% or more. Searching 26 crossings in all coordinates changed their barriers by about 20% of their mean, and lowered 5 by over 0.1 eV. In a small cell, VASP's HSE06 repeated 172 sums of the two relaxation energies to 0.3% of their mean in the wider gaps, and to 0.5% in the narrower. In one more it ended in another electronic state, and was 55% higher. A barrier that rests on an extended curve is rough. Searching 61 defects again, with three times the random moves, found a lower state at 7 of their 183 stable charges (4%).", "definitions": "Q is the mass-weighted distance along the straight line from the higher charge's minimum (x = 0) to the lower's (x = 1). A charge's relaxation energy is its energy at the other's structure above its own minimum. Its phonon energy is from the cell's curvature along Q about that minimum, and its Huang–Rhys factor counts the phonons in its relaxation. A barrier on the curves is the least classical energy at which the two states meet, with the carrier at its band's edge. Tunnelling or a crossing off the line can make a real activation energy far lower, and a repulsive centre's field adds to it. Marcus's is (released − λ)²/4λ, for the mean relaxation energy λ, where the two are within twofold. A capture is inverted if it releases more than the final charge's relaxation energy. Light's energies are vertical ones, between the level and that band's edge. They're given where they lie in the gap and both charges keep the carrier on the defect, and don't show that it glows. A width is at half height, for a Gaussian. It takes one vibration along the line for all those in the cell, and so is narrower than they would give wherever soft and stiff ones both take part. A cross-section is for direct capture by many phonons alone, into one final structure, and is the coefficient over √(3kT/m), with the density-of-states mass. It leaves out capture through excited or hydrogen-like states, other vibrations, Auger capture and light, so a real one can be far larger. The carrier is taken to be in its band, though many oxides trap holes by themselves. A host's atom between the sites, with an empty site beside it, has sometimes just swung aside by about 1 Å, with its bonds whole. A small v is a vacancy.", "notes_with_values_in_HSE06_unless_they_name_another_method": ["In this host HSE06 traps a hole with no defect, about 0.35 eV from its band's edge. So a defect binds one only by as much as its level is deeper than that.", "Some of these results are doubtful; see the notes after them."], "band_gap_eV": {"HSE06": 5.62, "DD-r²SCAN": 6.33, "HISS": 6.49, "r²SCAN": 4.47}, "level_above_valence_band_eV": {"HSE06": 2.12, "DD-r²SCAN": 2.53, "HISS": 2.74, "r²SCAN": 1.33}, "distance_between_the_minima_u½Å": {"HSE06": 2.12, "DD-r²SCAN": 2.17, "HISS": 2.17, "r²SCAN": 2.1}, "longest_move_of_an_atom_Å": {"HSE06": 0.14, "DD-r²SCAN": 0.15, "HISS": 0.15, "r²SCAN": 0.15}, "part_of_each_relaxation_energy_from_ions_beyond_the_cell_eV": 0.29, "states": [{"charge": 2, "net_spin_μB": 1, "structure_in_HSE06": "One N lies between the sites, with 1 O at 1.35 Å, 1 Ti at 1.98 Å and 1 Zr at 2.32 Å. One Ti lies 0.40 Å from a 7-fold site of Hf, with 6 O at 1.86 to 2.27 Å and 1 N at 1.98 Å. A 3-fold site of O is empty, 1.06 Å from the N and 2.40 Å from the Ti. Those two atoms are 1.98 Å apart.", "relaxation_energy_eV": {"HSE06": 1.24, "DD-r²SCAN": 1.27, "HISS": 1.36, "r²SCAN": 1.11}, "phonon_energy_meV": {"HSE06": 43, "DD-r²SCAN": 43, "HISS": 44, "r²SCAN": 41}, "Huang_Rhys_factor": {"HSE06": 26.0, "DD-r²SCAN": 27.0, "HISS": 28.0, "r²SCAN": 24.0}}, {"charge": 1, "net_spin_μB": 0, "structure_in_HSE06": "One N lies 0.93 Å from a 3-fold site of O, with 1 O at 1.47 Å, 1 Ti at 1.84 Å and 1 Zr at 2.25 Å. One Ti lies on a 7-fold site of Hf, with 1 N at 1.84 Å and 6 O at 1.93 to 2.24 Å. Those two atoms are 1.84 Å apart.", "relaxation_energy_eV": {"HSE06": 1.2, "DD-r²SCAN": 1.24, "HISS": 1.31, "r²SCAN": 1.1}, "phonon_energy_meV": {"HSE06": 42, "DD-r²SCAN": 41, "HISS": 43, "r²SCAN": 39}, "Huang_Rhys_factor": {"HSE06": 26.0, "DD-r²SCAN": 27.0, "HISS": 27.0, "r²SCAN": 24.0}}], "electron_capture": {"reaction": "N_O–Ti_Hf(+2) + e⁻ → N_O–Ti_Hf(+1)", "centre": "attractive", "energy_released_eV": {"HSE06": 3.5, "DD-r²SCAN": 3.8, "HISS": 3.76, "r²SCAN": 3.13}, "Marcus's_barrier_eV": {"HSE06": 1.06, "DD-r²SCAN": 1.29, "HISS": 1.1, "r²SCAN": 0.92}, "emitted_light_eV": {"HSE06": 2.29, "DD-r²SCAN": 2.56, "HISS": 2.44, "r²SCAN": 2.03}, "its_width_at_0_K_eV": {"HSE06": 0.58, "DD-r²SCAN": 0.58, "HISS": 0.6, "r²SCAN": 0.55}, "absorbed_light_that_frees_the_carrier_eV": {"HSE06": 4.74, "DD-r²SCAN": 5.08, "HISS": 5.12, "r²SCAN": 4.24}, "doubts_on_the_cross_section": "An attractive centre often captures much faster through its hydrogen-like states.", "direct_multiphonon_cross_section_at_300_K_cm²": {"HSE06": "under 1e-24", "DD-r²SCAN": "under 1e-24", "HISS": "under 1e-24", "r²SCAN": 9.4e-24}, "in_HSE06": {"coupling_eV_per_u½Å": 0.0054, "coupling_taken_at": "N_O–Ti_Hf(+1)", "Sommerfeld_factor_at_300_K": 18.0}}, "hole_capture": {"reaction": "N_O–Ti_Hf(+1) + h⁺ → N_O–Ti_Hf(+2)", "centre": "repulsive", "energy_released_eV": {"HSE06": 2.12, "DD-r²SCAN": 2.53, "HISS": 2.74, "r²SCAN": 1.33}, "barrier_rests_on_an_extended_curve_in": "r²SCAN", "barrier_on_the_curves_eV": {"r²SCAN": 0.01}, "Marcus's_barrier_eV": {"HSE06": 0.17, "DD-r²SCAN": 0.32, "HISS": 0.37, "r²SCAN": 0.01}, "emitted_light_eV": {"HSE06": 0.88, "DD-r²SCAN": 1.25, "HISS": 1.38, "r²SCAN": 0.22}, "its_width_at_0_K_eV": {"HSE06": 0.59, "DD-r²SCAN": 0.6, "HISS": 0.62}, "absorbed_light_that_frees_the_carrier_eV": {"HSE06": 3.32, "DD-r²SCAN": 3.77, "HISS": 4.05, "r²SCAN": 2.44}, "direct_multiphonon_cross_section_at_300_K_cm²": {"HSE06": 5.8e-19, "DD-r²SCAN": 1.8e-20, "HISS": 8.2e-21, "r²SCAN": 2.1e-17}, "its_range_among_the_hybrids_in_decades": 1.8, "in_HSE06": {"coupling_eV_per_u½Å": 0.011, "coupling_taken_at": "N_O–Ti_Hf(+2)", "Sommerfeld_factor_at_300_K": 0.016, "coefficient_at_300_K_cm³_per_s": 4.3e-12, "cross_section_cm²": {"150 K": 8.2e-20, "450 K": 2e-18}, "its_activation_energy_near_300_K_eV": 0.08}}, "agreement_between_methods": {"the_level_lies": {"in the gap's lower half": "HSE06, DD-r²SCAN, HISS and r²SCAN"}, "the_lower_barrier_on_the_curves_is": {"the hole's": "HSE06, DD-r²SCAN, HISS and r²SCAN"}, "the_electron's_capture_is": {"inverted": "HSE06, DD-r²SCAN, HISS and r²SCAN"}, "the_hole's_capture_is": {"inverted": "HSE06, DD-r²SCAN, HISS and r²SCAN"}, "range_of_λ_among_the_hybrids_as_percent_of_its_mean": 9}, "atoms_in_HSE06": {"orbital_that_takes_the_carrier": "By Löwdin's projections at x = 0.5 and one k-point, which can make like atoms differ, it has 59% on N1 (mostly p), 11% on Ti1 (mostly d) and 11% on O1 (mostly p), and 1% on the half of the atoms that is furthest from the defect.", "bonds_and_near_distances_that_change_most_Å_from_+2_to_+1": ["N1–Ti1 1.983 → 1.839", "O1–N1 1.353 → 1.467", "O3–Ti1 1.964 → 2.061", "O1–Ti1 2.269 → 2.176", "O5–Ti1 2.040 → 2.120", "Zr1–O1 3.006 → 2.926"], "columns": "atom | place at x = 0, in Å from the defect's middle | move to x = 1, in Å | moments at x = 0 and 1, in μB | Bader charges likewise", "nearest_atoms": ["N1 | 0.36 0.44 -0.40 | -0.14 0.01 0.02 | 0.66 0.00 | -0.43 -0.81", "Ti1 | 0.27 -1.23 0.66 | -0.02 0.12 -0.07 | 0.02 0.00 | 2.35 2.30", "O1 | 1.70 0.27 -0.28 | -0.02 0.02 -0.01 | 0.16 0.00 | -0.88 -0.96", "O2 | -1.06 -1.96 1.74 | -0.03 0.04 -0.03 | 0.00 0.00 | -1.30 -1.33", "O7 | -1.31 2.91 -0.80 | -0.01 0.04 0.00 | 0.00 0.00 | -1.40 -1.40", "Zr1 | 0.02 1.85 -2.21 | 0.01 -0.05 0.04 | 0.01 0.00 | 2.71 2.71", "Hf1 | -2.52 1.88 0.55 | 0.04 -0.01 -0.01 | 0.01 0.00 | 2.75 2.75", "O8 | 0.86 0.12 -2.89 | 0.02 0.01 -0.06 | 0.03 0.00 | -1.34 -1.35", "O9 | -3.15 0.15 -0.28 | 0.01 -0.01 0.01 | 0.00 0.00 | -1.38 -1.38", "O10 | 1.34 2.83 -0.84 | 0.00 0.02 0.00 | 0.01 0.00 | -1.38 -1.38"]}, "curves_in_HSE06": {"columns": "x | Q in u½Å | the cell's energy in eV above its own minimum, of N_O–Ti_Hf(+2) | of N_O–Ti_Hf(+1). Brackets mark a point that the curve leaves out, as one charge's electrons are changing their state there or before it, and a dash one that wasn't obtained.", "points": ["-1.58 | -3.34 | 2.609 | 5.982", "-1.17 | -2.48 | 1.407 | 4.268", "-0.77 | -1.64 | 0.606 | 2.866", "-0.38 | -0.80 | 0.144 | 1.741", "0.00 | 0.00 | 0.000 | 0.919", "0.25 | 0.53 | 0.061 | 0.518", "0.50 | 1.06 | 0.242 | 0.231", "0.75 | 1.59 | 0.540 | 0.058", "1.00 | 2.12 | 0.952 | 0.000", "1.39 | 2.95 | 1.805 | 0.142", "1.80 | 3.82 | (2.924) | 0.603", "2.22 | 4.70 | (3.696) | 1.402", "2.65 | 5.63 | – | 2.600"]}, "host_crystal": {"primitive_cell_Å": ["0.0000 5.0511 0.0000", "-0.0077 0.0000 5.0781", "5.2654 0.0000 -0.0080"], "supercell_matrix": [[-2, 1, -1], [1, -2, -1], [-1, -2, 1]], "nearest_image_Å": 12.5, "means_over_directions_in_r²SCAN": {"optical_permittivity": 4.88, "static_permittivity": 23.6, "mean_longitudinal_optical_phonon_meV": 83}, "masses_of_one_band_and_valley_in_HSE06": {"electron": {"density_of_states": 1.8, "harmonic_mean": 1.8}, "hole": {"density_of_states": 2.5, "harmonic_mean": 1.7}}}, "notes_on_the_results": {"notes_with_values_in_HSE06_unless_they_name_another_method": ["In N_O–Ti_Hf(+2), N has left its site.", "N_O–Ti_Hf(+2) is never the lowest charge (a negative U), by at least 0.03 eV: +3 and +1 are equal at 2.04 eV from the valence band's edge.", "This N_O–Ti_Hf(+1) lies 0.10 eV above the lowest that was found at that charge, and so is metastable. The level between the two charges' lowest states is at 2.02 eV from the valence band's edge."]}, "run_times": ["HSE06 relaxation and search for lower electronic states in our DFT code, 4 runs (144 atoms): 31 to 37 s each on one H100.", "HSE06 in our DFT code: both charges' relaxations, the points of both curves, and the searches for lower electronic states (144 atoms): 230 s on one H100.", "HSE06 relaxation of the perfect supercell, and band edges in the primitive cell, in our DFT code (144 atoms): 24 s on one H200.", "HSE06 electron–phonon couplings with the band edges in our DFT code (144 atoms): 145 s on one H100.", "DD-r²SCAN in our DFT code: both charges' relaxations, the points of both curves, and the searches for lower electronic states (144 atoms): 347 s on one H100.", "DD-r²SCAN relaxation of the perfect supercell, and band edges in the primitive cell, in our DFT code (144 atoms): 24 s on one H200.", "HISS in our DFT code: both charges' relaxations, the points of both curves, and the searches for lower electronic states (144 atoms): 348 s on one H100.", "HISS relaxation of the perfect supercell, and band edges in the primitive cell, in our DFT code (144 atoms): 34 s on one H200.", "r²SCAN in our DFT code: both charges' relaxations, the points of both curves, and the searches for lower electronic states (144 atoms): 1,082 s on 32 vCPUs (Intel Xeon 6975P-C).", "r²SCAN relaxation of the perfect supercell, and band edges in the primitive cell, in our DFT code (144 atoms): 17 s on 32 vCPUs (AMD EPYC)."]}